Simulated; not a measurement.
{"material": "A free film of wurtzite (P6₃mc) ZnO with (0001) faces, 2 layers of cations thick, in a 2×2 cell, at its crystal's own lattice, with 2 × (OH⁻ added on the polarisation's positive face and H⁺ added on its negative one) in the cell", "series": ["A free film of wurtzite (P6₃mc) ZnO with (0001) faces, 2 layers of cations thick, in a 2×2 cell, at its crystal's own lattice. What changes is what cancels the polarisation's bound charge.", "A free film of wurtzite (P6₃mc) ZnO with (0001) faces, in a 2×2 cell, at its crystal's own lattice, with 2 × (OH⁻ added on the polarisation's positive face and H⁺ added on its negative one) in the cell. What changes is the thickness."], "method": "Plane-wave PAW DFT in VASP 6.6.1, with static nuclei and a 600 eV cutoff, on a neutral periodic film of Zn8O10H4 with 14 Å of vacuum and a dipole correction. It was cut from the crystal's r²SCAN+rVV10 structure (indexed on a cell of 3.231, 3.231 and 5.200 Å at 90.0°, 90.0° and 120.0°), with a face of 6.461 × 6.461 Å at 60.0°. Energies are on a 3×3 k-mesh. Levels are on a 3×3 one with Γ, which can miss a band's edge, and so are HSE06's energies, as differences from r²SCAN+rVV10's. One-shot HSE06 is HSE06's energy and levels on r²SCAN+rVV10's orbitals, without self-consistency. There is no vibrational energy, substrate or electrode. The learned potential PET-MAD, with an electrostatic term of ours, relaxed 882 arrangements of a face on 1 cut of the crystal, with the inside held, and then 30 whole films. With its steps, r²SCAN+rVV10 relaxed 2 structures, and this is the lowest that keeps the phase. The others ended +0.09 eV from it. No larger cell was searched, and no other phase unless the film fell into it. Its cations were cut only as they can be in the face's smallest cell. Every atom was free, with no symmetry. The other functionals' values are single points on that structure and on its crystal's. By our own marks, a film keeps its phase if at most a twentieth of its middle layers' bonds break, as few are new, and as vectors they lie within 0.28 Å of the crystal's on average. A bond that moves by over 1.2 Å counts as broken.", "known_errors": ["We have no measured energy for this sort of ending.", "The crystals' ionisation energies in HSE06, one-shot or self-consistent, against 9 from photoemission on oxides and GaN: 7% off on average (our mark is 10%), and 3 are too large in size; the changes between them are 71% off (mark 50%), and 24 of 27 go the right way. This missed our marks.", "A search with twice the effort, from another seed, found a lower form, by over 0.02 J/m², in 3 of 34 films with an ending or moved ions that keep their phase. The largest gain was 0.09 J/m², or 8% of their mean surface energy.", "The records give the forms so found, but a film with no such start may have missed as much.", "With hydrogen on the faces, the levels depend on which of several nearly tied arrangements is lowest. In 33 of our first 94 watered films with several forms, those within 0.1 eV of each other differed by over 0.5 eV in the vacuum's step, and by up to 1.9 eV, or 30% of an ionisation energy.", "In PBEsol, Quantum ESPRESSO's energies for each area differ from VASP's by 1.1% on average, in 82 of our bare films.", "On average over the 27 of our bare ZnO films that had both, one-shot HSE06 differs from self-consistent HSE06 by 0.4% in the energy for each area, +0.32 eV (+5.0%) in the ionisation energy and +0.09 eV (+3.4%) in the gap."], "doubts": ["Some of these results are doubtful; see the notes after them."], "thickness_at_the_crystal's_density_nm": 0.52, "r²SCAN+rVV10_phase": "Of the 16 bonds that its middle has as cut, it has broken 0, and it has made 0 new. As vectors they lie 0.23 Å from the crystal's. The coordination there is 4.1. So it keeps its phase.", "energies": {"about": "The film's energy over that of its crystal and the gases, for the area of its two faces, so it's their mean. The cell takes up 2 H2O, as free molecules at 0 K.", "surface_energy_J_per_m2": {"r²SCAN+rVV10": 0.574, "r²SCAN": 0.463, "PBEsol": 0.436, "LDA": 0.457, "one-shot HSE06": 0.418, "HSE06": 0.419, "spread_as_percent_of_the_main_value": 27}, "the_compound's_usual_phase": "wurtzite (P6₃mc)", "the_film's_energy_over_that_phase's_crystal_and_the_gases_meV_per_cation": {"r²SCAN+rVV10": 323.9, "r²SCAN": 261.5, "PBEsol": 246.1, "LDA": 257.7, "one-shot HSE06": 236.0, "HSE06": 236.2}, "energy_of_the_change_from_the_bare_film_eV": {"for": "each pair of charges", "r²SCAN+rVV10": -0.854, "r²SCAN": -0.744, "PBEsol": -0.584, "LDA": -0.697, "one-shot HSE06": -0.553, "HSE06": -0.554, "methods_agree_on_the_sign": "yes"}}, "r²SCAN+rVV10_stress": {"about": "The film's stress beyond its crystal's, as the mean of its two faces. It's positive where a face would shrink, and x is along the cell's first axis.", "surface_stress_N_per_m": {"xx": 0.95, "yy": 0.83, "xy": 0.01}}, "r²SCAN+rVV10_polarisation": {"the_crystal's_bound_charge_by_formal_charges": "1.92 e on each face of the cell (85 μC/cm²), positive on the top", "opposite_charge_of_the_moved_ions_e": 2, "cations'_mean_shift_against_the_anions_along_x_y_and_the_normal_A": {"in_the_crystal": [0.0, 0.0, 0.624], "in_the_film's_middle": [0.033, -0.013, 0.64]}, "about_that_shift": "The film's is only rough, and can be about 0.1 Å off. It's taken from the anions that are bonded to its middle cations, so it weighs them unevenly and takes in the next layers too."}, "levels_eV": {"the_top's_vacuum_over_the_bottom's": {"r²SCAN+rVV10": -0.98, "r²SCAN": -0.99, "PBEsol": -0.88, "LDA": -0.91, "HSE06": -1.08}, "about_the_edges": "Against the vacuum beside each face. The film's own edges are its last filled and first empty levels, wherever in the film they lie. The crystal's edges are those of the bulk, placed by the mean potential at the middle layers' cations, so they leave out surface states and confinement.", "the_film's_own_edges": {"r²SCAN+rVV10": {"top": {"ionisation_energy": 4.14, "electron_affinity": 2.29}, "bottom": {"ionisation_energy": 5.12, "electron_affinity": 3.28}, "gap": 1.85}, "one-shot HSE06": {"top": {"ionisation_energy": 5.2, "electron_affinity": 2.02}, "bottom": {"ionisation_energy": 6.18, "electron_affinity": 3.0}, "gap": 3.18}, "HSE06": {"top": {"ionisation_energy": 4.87, "electron_affinity": 1.85}, "bottom": {"ionisation_energy": 5.96, "electron_affinity": 2.93}, "gap": 3.02}}, "the_crystal's_edges": {"r²SCAN+rVV10": {"top": {"ionisation_energy": 4.25, "electron_affinity": 3.07}, "bottom": {"ionisation_energy": 5.24, "electron_affinity": 4.05}, "gap": 1.18}, "one-shot HSE06": {"top": {"ionisation_energy": 5.31, "electron_affinity": 2.73}, "bottom": {"ionisation_energy": 6.3, "electron_affinity": 3.71}, "gap": 2.58}, "HSE06": {"top": {"ionisation_energy": 5.03, "electron_affinity": 2.51}, "bottom": {"ionisation_energy": 6.12, "electron_affinity": 3.59}, "gap": 2.52}}}, "r²SCAN+rVV10_structure": {"about": "Coordinations are Hoppe's effective ones, with their weighted bond lengths. An anion's charge is Bader's, with its hydrogens'. A face's anions are those down to 1.2 Å under its outer layer of cations.", "space_group_within_0.05_A": "P1", "its_cut_leaves_two_like_faces": false, "the_crystal": {"coordination": 4.0, "bond_A": 1.969, "bader_charge_e": 1.27, "anions": ["8 O on 4 cations at 1.97 Å, -1.27 e"]}, "layers_of_cations_from_the_top": {"coordination": [4.3, 3.8], "bond_A": [2.031, 1.962], "bader_charge_e": [1.29, 1.27]}, "spacings_between_them_A": [2.617], "their_changes_from_the_crystal's_percent": [0.7], "each_face's_anions_and_any_foreign_ones_inside": {"top": ["4 O on 4 cations at 1.99 Å, -1.26 e", "2 OH on 3 cations at 2.16 Å, -0.69 e"], "bottom": ["2 O on 3 cations at 1.90 Å, -1.24 e", "2 OH on 3 cations at 2.06 Å, -0.65 e"]}, "cell_A": [[6.461, 0.0, 0.0], [3.231, 5.596, 0.0], [0.0, 0.0, 20.5]], "fractional_positions": {"H": "0.0736 0.4618 0.6583; 0.0708 0.9564 0.6564; 0.7834 0.8444 0.3502; 0.3835 0.3035 0.3417", "O": "0.0456 0.4713 0.6121; 0.0422 0.9682 0.6102; 0.6598 0.1565 0.5296; 0.6623 0.6568 0.5293; 0.1741 0.1554 0.5075; 0.1680 0.6541 0.5061; 0.8205 0.3270 0.3970; 0.8246 0.8276 0.3958; 0.3436 0.3182 0.3875; 0.3516 0.8218 0.3867", "Zn": "0.8643 0.8043 0.5575; 0.8667 0.3068 0.5556; 0.3157 0.3326 0.5436; 0.3173 0.8316 0.5414; 0.6736 0.1654 0.4341; 0.6554 0.6455 0.4300; 0.1808 0.6690 0.4120; 0.1545 0.1468 0.4114"}}, "notes_on_the_results": {"doubts": ["Its polar shift is only rough, and can be off by up to 40% of the crystal's. It's taken from its middle cations' bonded anions alone, as the film is too thin or too rearranged for their whole cages.", "The bare film leaves this phase, so the energy of the change from it includes that, and is only rough. "]}, "run_times": ["a crystal's r²SCAN+rVV10 relaxation in VASP, with steps from PET-MAD, 4 runs (2 to 4 atoms): 198 to 322 s each on 8 vCPUs (AMD EPYC).", "a search of the faces with the learned potential PET-MAD, 5 runs (4 to 22 atoms): 51 to 272 s each on 16 vCPUs (AMD EPYC, Intel Xeon).", "a film's r²SCAN+rVV10 relaxation in VASP, with steps from PET-MAD, 2 runs (22 atoms): 510 to 511 s each on 16 vCPUs (AMD EPYC, Intel Xeon).", "relaxations with the learned potential PET-MAD (22 atoms): 19 s on 8 vCPUs (Intel Xeon).", "a film's single points in VASP, in r²SCAN+rVV10, r²SCAN, PBEsol and the LDA, with Bader's charges by critic2 (22 atoms): 602 s on 16 vCPUs (Intel Xeon).", "a film's one-shot HSE06 single point in VASP, after one in r²SCAN+rVV10 (22 atoms): 356 s on 16 vCPUs (AMD EPYC).", "a film's HSE06 single point in VASP, after one in r²SCAN+rVV10 (22 atoms): 1,596 s on 16 vCPUs (AMD EPYC).", "a crystal's single points in VASP, in r²SCAN+rVV10, r²SCAN, PBEsol and the LDA, with Bader's charges by critic2 (16 atoms): 358 s on 16 vCPUs (Intel Xeon).", "a crystal's one-shot HSE06 single point in VASP, after one in r²SCAN+rVV10 (16 atoms): 521 s on 16 vCPUs (AMD EPYC).", "a crystal's HSE06 single point in VASP, after one in r²SCAN+rVV10, 3 runs (4 to 16 atoms): 1,230 to 3,818 s each on 32 vCPUs (AMD EPYC, Intel Xeon).", "a crystal's single points in VASP, in r²SCAN+rVV10, r²SCAN, PBEsol and the LDA, with Bader's charges by critic2, 2 runs (4 atoms): 164 to 258 s each on 8 vCPUs (AMD EPYC).", "a crystal's one-shot HSE06 single point in VASP, after one in r²SCAN+rVV10, 2 runs (4 atoms): 316 to 370 s each on 8 vCPUs (AMD EPYC).", "a film's r²SCAN+rVV10 relaxation in VASP, with steps from PET-MAD, 2 runs (4 atoms): 160 to 1,418 s each on 8 vCPUs (Intel Xeon).", "a film's single points in VASP, in r²SCAN+rVV10, r²SCAN, PBEsol and the LDA, with Bader's charges by critic2 (4 atoms): 322 s on 8 vCPUs (Intel Xeon).", "a film's one-shot HSE06 single point in VASP, after one in r²SCAN+rVV10 (4 atoms): 219 s on 8 vCPUs (Intel Xeon).", "a film's HSE06 single point in VASP, after one in r²SCAN+rVV10 (4 atoms): 513 s on 8 vCPUs (Intel Xeon).", "a crystal's r²SCAN+rVV10 relaxation in VASP, with steps from PET-MAD (8 atoms): 727 s on 16 vCPUs (AMD EPYC).", "a molecule's r²SCAN+rVV10 relaxation in VASP, and its single points in the other functionals (3 atoms): 457 s on 16 vCPUs (AMD EPYC)."]}